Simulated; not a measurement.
{"formula": "La2RhTe", "space_group": "R-3m", "property": "Bader charges", "method": {"name": "r²SCAN+rVV10, with Bader's analysis of the density", "program": "our DFT code", "known_error": "In our tests on over 100 crystals, our DFT code's and VASP's mean charges of an element differed by 0.01 e in the median, and by about 0.3 e at most, in perchlorates, where our DFT code's match a calculation with all the electrons."}, "notes": ["A Bader charge is not an oxidation state: in a salt it's usually smaller, and in an alloy it also counts how the atoms share the space.", "Our own script averages the atoms' charges, and gives any maximum of the density on a bond between two like atoms of a non-metal or metalloid to those atoms.", "Electrons between the atoms, as in an electride, count as an atom's unless the density has a maximum there.", "The values leave out spin–orbit coupling."], "structure": {"cell": {"a": 4.263, "c": 22.753}, "sites": [["La", "6c", 0, 0, 0.2632], ["Rh", "3a", 0, 0, 0], ["Te", "3b", 0, 0, 0.5]], "relaxed_in": "r²SCAN+rVV10", "starting_structure": "a calculated one from the Alexandria database"}, "values": {"mean_charges_e": {"La": 1.48, "Rh": -1.69, "Te": -1.26}, "mean_basin_volumes_Å3": {"La": 23.4, "Rh": 31.6, "Te": 41.0}}, "ground_state": {"method": "r²SCAN+rVV10", "program": "our DFT code", "energy_above_hull_meV_per_atom": 58, "magnetic_order": "none"}, "run_times": {"this_property": ["Our DFT code, r²SCAN+rVV10 single point with Bader charges (4 atoms, 2,048 k-points): 33 s on 4 vCPUs (AMD EPYC)."]}}